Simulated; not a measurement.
{"property": "core-level binding energies and their shifts (XPS)", "surface": "hydroxylated bixbyite In₂O₃(111), with 3.4 bridging OH per nm²", "species": "HBr (hydrogen bromide), after a reaction on the surface. It is split into Br (bonded to the surface's In) and H (bonded to the surface's O). Within the adsorbate 1 Br–H bond opened.", "structure_from": "r²SCAN+rVV10 in our DFT code relaxed it, after a search with a learned potential. That search was for the whole adsorbate and met this product on the way, so other products may lie lower, and the barrier to it wasn't calculated. In that functional it lies at -2.18 eV from the clean slab and the free adsorbate.", "series": ["Core levels of the products of the adsorption of the hydrides of Ge, As, Se and Br on hydroxylated bixbyite In₂O₃(111), with 3.4 bridging OH per nm², changing the element", "Core levels of the products of the adsorption of the hydrogen halides on hydroxylated bixbyite In₂O₃(111), with 3.4 bridging OH per nm², changing the halogen", "Core levels of the products of the adsorption of HBr on hydroxylated crystalline oxides, changing the oxide", "Core levels of the products of the adsorption of HBr on bixbyite In₂O₃(111), changing how the surface is ended"], "slab": "The slab was cut from the bulk crystal, with 3 trilayers, of which the lowest is held. Water was split on it, at places that were sought with the learned potential PET-MAD and ranked in r²SCAN+rVV10. Its back has the same ending, which is held too. Here its cell has 13 H, 78 O, 48 In and Br in all, on 1.78 nm², which makes 0.56 of the added species per nm².", "definition": "A binding energy is the energy that takes one electron out of that atom's core shell, with the other electrons relaxed and the nuclei held, as in the main line of an X-ray photoelectron spectrum (XPS). It counts from the clean face's vacuum level, with the substrate's own lines held where they are on the clean face, as spectra are aligned in practice. A measured spectrum counts from the sample's Fermi level, and so lies several eV lower, so it's the distances between the lines here, the substrate's included, that compare with one. A shift is this line less the other, so that a positive one is a higher binding energy. Its initial-state part is the change in the depth of the shell's Kohn–Sham level without a hole, and its final-state part is the rest, which is negative where the hole is better screened. Satellites, multiplets and vibrations are left out.", "method": "Plane-wave PAW DFT in VASP 6.6.1, in r²SCAN, HSE06 and PBEsol, all on that one structure, with a cutoff of 450 eV, real-space projectors, Gaussian smearing of 0.05 eV, the Γ point, and the Coulomb kernel cut off across the vacuum. The PAW files are H, O, In_d and Br_GW. Each energy is the difference of two self-consistent total energies, with and without the hole (ΔSCF). The hole is spherical and has no spin, and the rest of the core is frozen. The runs have no spin. The electron leaves the slab. Our own classical correction turns the thin slab, with a hole in every cell, into a thick solid with one hole. It treats the hole as a charge in a layered dielectric (after Komsa and Pasquarello, Phys. Rev. Lett. 110, 095505, 2013), whose permittivity is the slab's own answer to a field in r²SCAN. With a hole the bands' fillings are held, with few or no empty bands, so VASP's warnings of too few bands and of their order are expected. The energy is minimised until a step gains under 3 meV, or for at most 16 steps (twice, if those still gain over 30), in PBEsol from the ground state's orbitals, and then in each other functional from the last one's. That aims at the state which grows out of the ground state, though where the hole pulls an empty level down, electrons can drift into it. Charges are Bader's, from critic2, and count the hole's own. They're only a rough guide to a shift, since a hole makes its atom's basin swell, and the border between two atoms of one element moves easily. So a species' gain of Bader electrons overstates what the hole draws from the slab, most of all where its atom is bonded to the surface. A bond here is a distance within about 0.4 Å of the sum of two covalent radii.", "scale": "The calculation gives only differences, so each functional is made to match one measured line of each element, which no shift depends on: Br 3d5/2 at 77.36 eV in HBr gas (as given by Beach, 1985); In 3d5/2 at 443.9 eV from the Fermi level in indium (as given by the X-Ray Data Booklet), with HSE06 made to match r²SCAN on InMe3 gas instead; O 1s at 539.9 eV in H2O gas (as given by Ozaki et al., 2016). ", "known_errors": "Our lab check was on OH, water and small molecules on oxides, half of them on TiO₂. r²SCAN missed 14 measured shifts between two lines of one element in one sample by 0.30 eV on average, or 11% of their mean size (HSE06 by 0.31 eV and PBEsol by 0.29 eV), and by 1.1 at most, and had the right sign in 14 of the 14 of 0.2 eV or more. It missed 4 distances between lines of unlike elements by 0.34 eV on average, or 0.16% (HSE06 by 0.26 eV and PBEsol by 0.53 eV), and by 0.5 at most. That met our own marks. It had no case like this one, with such a species on this sort of substrate, so these values' errors may be larger. The scale of In is set in a metallic crystal, and carries over to other materials less well. On such scales r²SCAN's binding energies of gases were off from measurements by -0.1 to +0.1 eV for Sn, -1.2 to -0.3 eV for Ti, -1.1 to -0.3 eV for Cr, +0.3 to +0.4 eV for Fe and +0.2 to +0.9 eV for Co (at most 0.3%), and no other element was tested. A distance between such a line and another element's has that error too, and shifts between like compounds should be surer. On the molecules by which we chose the PAW files, r²SCAN's shifts differed on average from those of all-electron PySCF, whose whole core relaxes, by 0.08 eV for Br (3%; 4 molecules; 0.01 eV in the final-state part alone), 0.04 eV for In (2%; 3 molecules; 0.08 eV in the final-state part alone) and 0.03 eV for O (2%; 8 molecules; 0.05 eV in the final-state part alone). In tests on a few insulators and semiconductors, a line moved by 0.03 eV on average and 0.16 at most with the holes twice as far apart, at the same coverage (21 holes, in PBEsol); by 0.03 eV on average and 0.10 at most with a thicker slab (9 holes, in PBEsol); by 0.01 eV on average and 0.08 at most with a finer k-mesh (15 holes, in PBEsol); by 0.03 eV on average and 0.13 at most with a cutoff of 600 eV and exact projectors (9 holes, in r²SCAN). Between our thin slabs of one compound, the distance of the substrate's own lines from each other varies by up to about 0.4 eV (0.7 in SrTiO₃). No shift of a surface species from a free molecule was checked against measurements, and such a one also has the error of the face's vacuum level. The lines are for this coverage, and include the field of the species in the other cells. In three PBEsol tests outside metals, a quarter of the coverage moved a line by 0.14 to 0.37 eV, or 14 to 27% of the species' change to the vacuum level. A line also depends on its structure: bonds 0.02 Å shorter moved one molecule's Hf 4f by 0.22 eV.", "substrate": {"about": "Its own lines are of a hole on one atom near the clean slab's middle, which is only 4 Å under its outermost atoms, moved by their initial-state shifts to the mean of that element's atoms there.", "binding_energy_eV": {"In 3d5/2": {"r²SCAN": 448.24, "HSE06": 448.26, "PBEsol": 448.19}, "O 1s": {"r²SCAN": 533.87, "HSE06": 533.83, "PBEsol": 534.06}}, "standard_deviation_of_those_atoms'_levels_in_r²SCAN_eV": {"In": 0.26, "O": 0.22}, "electronic_permittivity_in_the_slab's_middle_in_r²SCAN": 4.3, "change_of_the_vacuum_level_from_the_clean_face's_in_r²SCAN_eV": 0.37}, "lines": [{"line": "Br 3d5/2", "atom": "Br1", "which_is": "Br, bonded to In of the surface", "atoms_like_it_with_itself": 1, "bond_lengths_ang": {"surface In": [2.65]}, "hydrogen_bonds": ["accepted from O, 2.52 Å from the H"], "height_over_the_clean_face's_outermost_heavy_atom_ang": 0.9, "binding_energy_eV": {"r²SCAN": 73.01, "HSE06": 73.0, "PBEsol": 73.05}, "shifts": [{"from": "free HBr's Br bonded to H", "eV": {"r²SCAN": -4.36, "HSE06": -4.36, "PBEsol": -4.31}, "initial-state_part_in_r²SCAN_eV": -1.94, "final-state_part_in_r²SCAN_eV": -2.42}], "in_r²SCAN": {"bader_charge_without_and_with_the_hole_e": [-0.65, 0.07], "species'_gain_of_bader_electrons_with_the_hole": 0.28, "correction_for_the_hole's_images_already_included_eV": 1.92}}, {"line": "In 3d5/2", "atom": "In2", "which_is": "surface In bonded to 5 O, and to Br of the species", "atoms_like_it_with_itself": 1, "bond_lengths_ang": {"O": [2.08, 2.2, 2.23, 2.24, 2.34], "species Br": [2.65]}, "height_over_the_clean_face's_outermost_heavy_atom_ang": -1.6, "binding_energy_eV": {"r²SCAN": 448.88, "HSE06": 448.89, "PBEsol": 448.77}, "shifts": [{"from": "the substrate's own line", "eV": {"r²SCAN": 0.63, "HSE06": 0.64, "PBEsol": 0.58}, "initial-state_part_in_r²SCAN_eV": 0.62, "final-state_part_in_r²SCAN_eV": 0.01}], "in_r²SCAN": {"bader_charge_without_and_with_the_hole_e": [1.86, 2.25], "correction_for_the_hole's_images_already_included_eV": 1.72}}, {"line": "O 1s", "atom": "O3", "which_is": "surface O bonded to H and 3 In", "atoms_like_it_with_itself": 1, "bond_lengths_ang": {"H": [0.97], "In": [2.22, 2.23, 2.34]}, "height_over_the_clean_face's_outermost_heavy_atom_ang": -0.9, "binding_energy_eV": {"r²SCAN": 536.26, "HSE06": 536.23, "PBEsol": 536.24}, "shifts": [{"from": "the substrate's own line", "eV": {"r²SCAN": 2.39, "HSE06": 2.4, "PBEsol": 2.18}, "initial-state_part_in_r²SCAN_eV": 1.51, "final-state_part_in_r²SCAN_eV": 0.88}], "in_r²SCAN": {"bader_charge_without_and_with_the_hole_e": [-1.32, -0.89], "correction_for_the_hole's_images_already_included_eV": 1.76}}], "agreement_of_the_functionals": {"shifts_whose_sign_they_agree_on": 3, "shifts_whose_sign_they_disagree_on": 0, "their_mean_span": "0.11 eV, or 4% of the shifts' mean size"}, "clean_face's_top_atoms'_binding_energies_in_r²SCAN_eV": ["O bonded to H and 2 In, 0.0 Å deep: 535.39", "In bonded to 6 O, 1.2 Å deep: 448.66", "O bonded to H and 3 In, 0.3 Å deep: 536.43", "O bonded to 3 In, 0.8 Å deep: 533.67", "In bonded to 5 O, 1.3 Å deep: 448.44", "O bonded to 4 In, 2.2 Å deep: 533.57", "O bonded to 4 In, 1.9 Å deep: 534.00", "In bonded to 5 O, 1.7 Å deep: 448.78"], "structure": {"about": "In Å, with z along the outward normal. The atoms with lines are numbered, and the rest of the species and the slab's nearest atoms follow.", "cell_ang": [[14.324, 0.0, 0.0], [-7.162, 12.405, 0.0], [0.0, 0.0, 21.0]], "atoms": ["Br1 0.00 0.00 0.00", "In2 0.53 0.19 -2.59", "O3 2.47 -0.87 -1.84", "H 2.34 -0.77 -0.88", "O -1.14 1.39 -2.95", "O 0.09 -1.94 -2.88", "In 2.01 -2.98 -2.38", "O 2.13 1.68 -3.07", "In 3.97 0.59 -2.58", "O 0.43 0.12 -4.82", "H 0.37 2.48 -0.31", "O 5.45 -0.58 -1.62", "O 2.33 -2.48 -4.50", "O 3.99 -3.68 -1.79", "O 3.73 0.14 -4.69", "In 2.09 1.42 -5.31", "In 0.34 -1.96 -5.19", "O 0.42 3.22 -0.92", "In -1.21 1.61 -5.19"]}, "run_times": ["the ground state of a slab in VASP, in PBEsol and then r²SCAN and then HSE06, with its answer to a field (140 atoms): 4,413 s on 16 vCPUs (Intel Xeon).", "a core hole of a slab in VASP, in PBEsol and then r²SCAN and then HSE06, 3 runs (140 atoms): 2,623 to 3,194 s each on 16 vCPUs (AMD EPYC, Intel Xeon)."]}